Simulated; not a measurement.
{"formula": "Sr3MgSb2O9", "space_group": "P-3m1", "property": "dielectric response", "method": {"name": "r²SCAN perturbation theory, at 0 K", "program": "dft", "known_error": "In our tests against measurements, in r²SCAN, electronic permittivities of main-group and closed-shell compounds were typically 4% too high (65 crystals)."}, "notes": ["The indices and the reflectance, at normal incidence, hold well below the gap and above the vibrations, and the polarisability is by Clausius and Mossotti's relation. A single permittivity is a mean over directions, and the single index and the reflectance follow from the mean electronic permittivity. The principal indices are listed lowest first, and the birefringence is their spread.", "Tensors have x along a and y in the plane of a and b, and a Born tensor is that of the atom at its site's listed position, with a row for each direction of the field. An element's sites are numbered in the structure's order.", "The listed frequencies are harmonic, at Γ and transverse, with each degenerate set given once, and a negative one is imaginary. Stability away from Γ wasn't calculated.", "The values leave out spin–orbit coupling.", "The remaining notes are on the crystal's structure and ground state.", "The gap in r²SCAN is typically 20 to 30% too narrow, by our tests."], "caution": "Some of these results are doubtful; see the notes after them.", "structure": {"cell": {"a": 5.638, "c": 6.935}, "sites": [["Sr", "1a", 0, 0, 0], ["Sr", "2d", "1/3", "2/3", 0.3481], ["Mg", "1b", 0, 0, 0.5], ["Sb", "2d", "1/3", "2/3", 0.8264], ["O", "3e", 0.5, 0, 0], ["O", "6i", 0.1687, 0.8313, 0.674]], "relaxed_in": "r²SCAN", "starting_structure": "a calculated one from the Alexandria database"}, "values": {"static_permittivity": null, "electronic_permittivity": 3.71, "ionic_permittivity": null, "refractive_index": 1.93, "principal_refractive_indices": [1.924, 1.924, 1.932], "birefringence": 0.008, "reflectance_below_the_gap": 0.1, "electronic_polarisability_Å3_per_formula_unit": 21.6, "static_permittivity_tensor": null, "electronic_permittivity_tensor": [[3.7, 0, 0], [0, 3.7, 0], [0, 0, 3.73]], "born_charges_e": [{"site": "Sr1", "mean": 2.51, "tensor": [[2.61, 0, 0], [0, 2.61, 0], [0, 0, 2.3]]}, {"site": "Sr2", "mean": 2.56, "tensor": [[2.5, 0, 0], [0, 2.5, 0], [0, 0, 2.68]]}, {"site": "Mg", "mean": 2.41, "tensor": [[2.34, 0, 0], [0, 2.34, 0], [0, 0, 2.57]]}, {"site": "Sb", "mean": 4.63, "tensor": [[4.71, 0, 0], [0, 4.71, 0], [0, 0, 4.49]]}, {"site": "O1", "mean": -2.3, "tensor": [[-1.63, 0, 0], [0, -3.08, -1.08], [0, -0.91, -2.19]]}, {"site": "O2", "mean": -2.07, "tensor": [[-2.17, 0.2, -0.23], [0.2, -1.94, 0.13], [-0.33, 0.19, -2.11]]}], "infrared_active_frequencies_cm-1": [-63, 97, 99, 126, 129, 221, 280, 292, 346, 351, 376, 404, 579, 703, 715, 804], "permittivity_that_each_adds": null, "other_optical_frequencies_cm-1": [-71, 77, 103, 109, 119, 231, 260, 286, 370, 426, 674, 814], "highest_polar_longitudinal_frequency_cm-1": 807}, "ground_state": {"method": "r²SCAN", "program": "dft", "energy_above_hull_meV_per_atom": 0, "magnetic_order": "none"}, "notes_on_the_results": {"notes": ["The static permittivity is too unsure to count as a result. A vibration at Γ is imaginary, at 71i cm⁻¹, so in r²SCAN the crystal would distort, unless zero-point motion or heat holds it. The ions' response holds only at a minimum. Moving the atoms along the vibration at 71i cm⁻¹ would lower the space group to P321. From the electrons and the real vibrations alone, the static permittivity would be 24.5 in the plane of a and b and 21.7 along c, with a mean of 23.6. That leaves out a polar vibration that came out imaginary or at zero, so a real crystal's value may be far higher for a field along that vibration's dipole.", "The lowest optical vibration's kinetic energy is 100% O, and the highest one's 95% O.", "By site, the lowest vibration's kinetic energy is 52% O2 and 48% O1.", "The structure's symmetry forbids piezoelectricity."]}, "run_times": {"this_property": ["r²SCAN DFPT Γ-point phonons, permittivity and Born charges with their ground state (15 atoms, 100 k-points, further k-points of its own for the field's response): 43 s on 16 vCPUs (AMD EPYC)."]}}